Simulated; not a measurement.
{"formula": "H3PO3", "space_group": "Pna2_1", "property": "spin–orbit splittings at the band edges", "method": {"name": "r²SCAN with spin–orbit coupling", "program": "dft", "known_error": "In our tests on 11 semiconductors with no atom heavier than tellurium, r²SCAN's split-off energies were typically 5% under the measured ones (in Carrier and Wei, arXiv:cond-mat/0403409), while its gaps are usually too narrow, and its spin splittings have had only one test against measurement (Sakano et al., arXiv:1205.3005)."}, "notes": ["The bands, and so the gap, were made self-consistent with spin–orbit coupling, with no atom moved.", "Coordinates of k are in the reciprocal axes of the conventional cell.", "The remaining notes are on the crystal's structure and ground state.", "In a crystal of molecules, the gap in r²SCAN+rVV10 was typically 35 to 45% narrower than by G₀W₀ in our tests."], "caution": "The crystal's structure or ground state is in some doubt; see the notes after the results.", "structure": {"cell": {"a": 7.05, "b": 11.937, "c": 6.6}, "sites": [["H", "4a", 0.0109, 0.1513, 0], ["H", "4a", 0.0361, 0.2339, 0.4462], ["H", "4a", 0.0896, 0.5623, 0.4394], ["H", "4a", 0.1768, 0.9791, 0.7749], ["H", "4a", 0.2077, 0.5977, 0.866], ["H", "4a", 0.1973, 0.3093, 0.734], ["P", "4a", 0.0185, 0.8774, 0.2986], ["P", "4a", 0.0474, 0.623, 0.7513], ["O", "4a", 0.0098, 0.2545, 0.2998], ["O", "4a", 0.0377, -0.0024, 0.77], ["O", "4a", 0.1059, 0.6321, 0.5249], ["O", "4a", 0.0872, 0.2035, 0.6643], ["O", "4a", 0.1031, 0.4635, 0.291], ["O", "4a", 0.2356, 0.8829, 0.2581]], "relaxed_in": "r²SCAN+rVV10", "starting_structure": "a calculated one from the Materials Project"}, "values": {"r²SCAN_gap_without_the_coupling_eV": 7.86, "r²SCAN_gap_with_the_coupling_eV": 7.86, "valence_top_at": "near k = (0.42, 0, 0)", "conduction_bottom_at": "near k = (0.5, 0.5, 0.33)", "valence_spin_splitting_meV": 3, "conduction_spin_splitting_meV": 0}, "ground_state": {"method": "r²SCAN+rVV10", "program": "dft", "energy_above_hull_meV_per_atom": 6, "magnetic_order": "none"}, "notes_on_the_results": {"notes": ["Without the coupling, neither edge is a threefold level that lies clear of the other bands, so no split-off energy is given.", "Spins at the valence edge: the band's two branches lie 3.2 meV apart. The edge lies 0.074 Å⁻¹ from the zone-boundary point k = (0.5, 0, 0), where time reversal makes them meet, and 4.8 meV higher than the band there. That is more than the splitting, so the edge has been moved by something else, and no linear coefficient describes it. Close to that point the band's branches part by 2αk, with α of 0.13 eV Å along [1 0 0] and next to nothing across it, which doesn't count as the edge's.", "Spins at the conduction edge: the band's two branches lie within 1 meV of each other. The edge lies 0.159 Å⁻¹ from the zone-boundary point k = (0.5, 0.5, 0.5), where time reversal makes them meet, and 69 meV lower than the band there. That is more than the splitting, so the edge has been moved by something else, and no linear coefficient describes it.", "The remaining notes are on the crystal's structure and ground state.", "Learned potentials relaxed some other structures of this formula and put them higher, and DFT didn't calculate them, so one may still be lower."]}, "run_times": {"this_property": ["r²SCAN single point (56 atoms, 18 k-points): 45 s on 4 vCPUs (Intel Xeon).", "r²SCAN single point (56 atoms, 72 k-points): 14 s on 16 vCPUs (AMD EPYC).", "r²SCAN single point with band energies, 3 runs (56 atoms, 18 k-points): from 16 s (bands at 33 k-points) to 31 s (bands at 56 k-points) on 16 vCPUs (AMD EPYC), summing to 63 s.", "r²SCAN+SOC single point with band energies (56 atoms, 18 k-points, with a search for the band edges over many further k-points): 3.2 min on 16 vCPUs (AMD EPYC).", "Together these used 75 vCPU-minutes."]}}